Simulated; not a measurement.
{"formula": "Hf6CrAs2", "space_group": "P-62m", "property": "plasma frequency and Fermi velocity", "method": {"name": "r²SCAN", "program": "The DFT code and BoltzTraP2 26.3.1", "known_error": "In our tests on 28 metals, its plasma frequencies missed the measured ones by 13% in the median and were mostly too high, most of all in the magnets Fe and FeSn, at 1.7 and 2.6 times the measured."}, "notes": ["BoltzTraP2 interpolated the bands from 756 irreducible k-points. The sums over the Fermi surface are at 300 K, without spin–orbit coupling. The plasma frequency is Drude's, unscreened. All electrons are taken to have one mean free path λ, which isn't calculated. Correlations that make electrons heavier are left out.", "These are the figures of the magnetic order that is given, and can change much with that order.", "The remaining notes are on the crystal's structure and ground state.", "r²SCAN puts the magnetic metals Cr, Fe and Co too low in energy beside many of their compounds, so one that has been made can seem unstable, most of all where that element is among its competing phases.", "r²SCAN can give a metal moments that are too large, or that the real one lacks, and can choose the wrong order."], "structure": {"cell": {"a": 7.401, "c": 3.629}, "sites": [["Hf", "3f", 0.4082, 0, 0], ["Hf", "3g", 0.7496, 0, 0.5], ["Cr", "1a", 0, 0, 0], ["As", "2d", "1/3", "2/3", 0.5]], "relaxed_in": "r²SCAN", "starting_structure": "a calculated one from the Open Quantum Materials Database"}, "values": {"plasma_frequency_eV": 2.1, "rms_fermi_velocity_1e5_m_per_s": 2.47, "resistivity_times_mean_free_path_1e-16_ohm_m2": 29.0, "lowest_plasma_frequency_eV": 1.35, "highest_plasma_frequency_eV": 3.09, "resistivity_times_mean_free_path_along_best_axis_1e-16_ohm_m2": 13.6, "resistivity_times_mean_free_path_along_worst_axis_1e-16_ohm_m2": 66.3}, "ground_state": {"method": "r²SCAN", "program": "dft", "energy_above_hull_meV_per_atom": 89, "magnetic_order": "antiferromagnetic"}, "notes_on_the_results": {"notes": ["The plasma frequency is 1.35 eV in the ab plane and 3.09 along c, with a root mean square of 2.10. On their own k-mesh, these sums have 0.53 states per eV and atom at the Fermi level.", "The resistivity times λ is 66.3 × 10⁻¹⁶ Ω m² in the ab plane and 13.6 along c, with a harmonic mean of 29.0."]}, "run_times": {"this_property": ["r²SCAN single point with band energies, 8 runs (18 atoms, 336 k-points, spin-polarised): from 92 s (bands at 54 k-points) to 5.8 min (bands at 320 k-points) on 16 vCPUs (AMD EPYC), summing to 30 min.", "BoltzTraP2, band interpolation and Boltzmann transport, 4 runs (18 atoms, 22 bands): from 4 s (54 irreducible k-points) to 6 s (756 irreducible k-points) on 4 vCPUs (AMD EPYC), summing to 20 s.", "Together these used 7.9 vCPU-hours."]}}